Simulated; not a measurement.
{"what": "Modifying a surface, as before an etch: added HCl, on a rearranged form of hydroxylated hexagonal La₂O₃(0001), with OH", "coverage": "6 HCl molecules in the cell, which is 5.0 per nm², or 2/3 for each (1×1) cell of the unreconstructed face", "series": "The coverage changes, through 1, 2, 4, 6 and 8 in the cell.", "method": "Plane-wave PAW DFT in our DFT code, with a smooth cutoff centred on 570 eV, a Γ-centred 2×2 mesh, a dipole correction, and Gaussian smearing of 0.02 eV, extrapolated to zero. Slabs and gases were relaxed in r²SCAN+rVV10. RPBE, rev-vdW-DF2 and HSE06 are single points on the r²SCAN+rVV10 structures and lattice, and of those only rev-vdW-DF2 has dispersion. The cell keeps the untreated lattice, so a modified layer can be strained. Energies have no zero-point, thermal or spin–orbit terms, and none is a barrier. Each slab's energy had a search for lower electronic states, spin-polarised ones included (a lighter one in HSE06). Each gas is the lowest of a few shapes, in each functional's own lowest spin, which needn't be the measured ground state.", "starting_surface": "La₃₆H₁₂O₆₀, over 120.3 Å². The slab was cut from the bulk crystal, with 2 layers of five planes, of which the lowest is held. Water was split on it, at places that were sought with the learned potential PET-MAD and ranked in r²SCAN+rVV10. Its top layer is an oxyhydroxide, with one OH in twelve buried. Its back is bare and relaxed. The ending has many forms. This is the lowest that a search found in this cell, and an adsorbate may bring about a lower one. All that, and any count in its name, describes the surface as it was first made. A further search with nothing added, on learned potentials and then in DFT, found a rearranged form, which is the start here. Its energy against the first, in eV a cell, is -0.18 in r²SCAN+rVV10, +0.01 in RPBE and -0.14 in rev-vdW-DF2. Back bonds broken: none. New ones: none. A real surface needn't have this form.", "search": "Basin hopping with short anneals, on the learned potentials PET-MAD-XS and PET-MAD-S (1.6), which have no spin, tried 10,939 structures, with the added atoms on the surface, in its bonds and beneath it. From the lowest, 400 more were tried on another learned potential. The lowest from a search that began on the surface as it was first made was a start and a candidate too. The lowest structures at a neighbouring coverage (after a further search) and with other added elements were also tried here, first on a learned potential. The structure shown was missed by this coverage's own search, and found by a further search from a neighbouring coverage's lowest. The surface's own atoms could move, but none was added or lost. A structure didn't count if a molecule had come off (but for a hydride that hydrogen bonds hold), if two like added atoms had bonded, if one lay among the held atoms, or if it stood over 6 Å above the starting top. DFT calculated 29 of them and relaxed 23, with PET-MAD-S choosing the optimiser's steps. The lowest in this cell needn't be the real surface's form, nor one that it can reach.", "known_errors": "This surface's values haven't been checked against measurements. On elemental metals, r²SCAN+rVV10 overbound 14 measured adatoms by a mean 12% of their bonds (0.41 eV), and RPBE erred by 5%. Against nine measured enthalpies of reactions among main-group gases, the bare electronic energies were off by a mean 2% (0.16 eV) in r²SCAN+rVV10, 8% in RPBE, 5% in rev-vdW-DF2 and 2% in HSE06. Against four of tungsten's fluorides, which also lack spin–orbit coupling, r²SCAN+rVV10 overbound by a mean 7% (0.9 eV). Removal energies haven't been checked against measurements, and aren't etch rates. They can jump by several eV between coverages, with how well the hole heals. Of about 1,600 whose remaining atoms another calculation also reached, a fifth were over 10% lower with the rest in its lowest known form. RPBE's removal energies can be far below the others'. In one test each on Si, TiN and HfO₂, relaxing the slabs in RPBE at its own volume raised them by 1, 5 and 19% (up to 0.65 eV), which closed under a fifth of that difference. A second search, twice as hard and from another seed, ended over 0.05 eV a cell above or below the first in 3 of 78 plain overlayers, and in 33 of 76 rebuilt layers. Those 33 differed by a median 3% of the mean reaction energy (0.04 eV), and four by over 10%. On the same structures and one k-point, VASP differed from our DFT code by a mean 0.7% in both 173 reaction energies (0.01 eV) and 100 removal energies (0.03 eV). Lower structures can still have been missed. A rebuilt layer's shift of levels depends on the structure that its search ended in, which all the methods share. In 76 such layers a second search moved it by a mean 22% (0.24 eV) in r²SCAN+rVV10, and by up to 2 eV, with a change of sign. It moved 78 plain overlayers' shifts by a mean 4%, and seven of those by 0.05 to 0.5 eV.", "lowest_structure_in_r²SCAN+rVV10": "Back bonds broken in the cell: 20 (2 of them to the starting surface's bridging OH, NHₓ or F). Added atoms that lie beneath a neighbour, other than H on N, O or a halogen: 1. Atoms other than H, N, O, S and halogens that lie over 1.2 Å from the starting places that they best match: 9 La (up to 3.2 Å; 5 lifted by over 1.5 Å, and at most 2.1). With so many moved, another matching of the atoms could give far fewer broken and new bonds. Still whole: 0 of the 6 HCl. New bonds among the surface's own atoms: 9 La–O. New bonds to the starting surface's terminal groups aren't counted, though those can take part.", "reaction_energies_eV (negative is downhill)": [{"reaction": "HCl(g) → HCl(surface, split or whole)", "mean_from_the_starting_surface": {"r²SCAN+rVV10": -2.22, "RPBE": -1.71, "rev-vdW-DF2": -2.01, "HSE06": -2.07}, "methods_on_its_sign": "they agree", "mean_from_4_to_6_in_the_cell": {"r²SCAN+rVV10": -2.02, "RPBE": -1.97, "rev-vdW-DF2": -1.89, "HSE06": -2.17}}], "taking_off_an_atom": {"about": "The energy to take one atom of the surface into the gas, alone or with ligands from within 5 Å. PET-MAD-S ranked up to 12 unlike atoms that have enough within that reach, mostly with only their own and the nearest others, and DFT relaxed what the easiest of those left behind. That had no further search, so each value is an upper bound on its reaction's energy in this cell. A lone atom was taken from a modified site. Bonds and moves are net changes, since a like atom can drop into the hole. Only these products were tried.", "from_this_surface": [{"leaves_as": "LaCl₃(g)", "its_unpaired_electrons_in_r²SCAN+rVV10": 0, "energy_eV": {"r²SCAN+rVV10": 6.7, "RPBE": 3.52, "rev-vdW-DF2": 6.0, "HSE06": 5.12}, "methods_on_the_sign": "they agree", "bonds_cut": {"La–O": 5, "La–Cl": 6}, "net_bonds_gained_by_the_rest": {"La–Cl": 1}, "its_ligands": "It had 3 of its 3 ligands already.", "atoms_tried": 5, "largest_move_of_the_rest_Å": 2.92, "with_the_rest_in_its_lowest_known_form": {"about": "Another calculation reached a lower structure of the remaining atoms, by taking LaCl₃ off the surface with added HCl (6 in the cell), in another structure of that surface. Getting there from this one may take several hops, which weren't calculated.", "energy_eV": {"r²SCAN+rVV10": 6.15, "RPBE": 4.34, "rev-vdW-DF2": 5.73, "HSE06": 5.37}}}, {"leaves_as": "H₂O(g)", "its_unpaired_electrons_in_r²SCAN+rVV10": 0, "energy_eV": {"r²SCAN+rVV10": 1.88, "RPBE": 1.03, "rev-vdW-DF2": 1.69, "HSE06": 1.53}, "methods_on_the_sign": "they agree", "bonds_cut": {"La–O": 2, "O–H": 1}, "its_ligands": "It had 1 of its 2 ligands, and took 1 from other atoms.", "atoms_tried": 12, "largest_move_of_the_rest_Å": 1.35, "with_the_rest_in_its_lowest_known_form": {"about": "Another calculation reached a lower structure of the remaining atoms, by taking H₂O off the surface with added HCl (6 in the cell), in another structure of that surface. Getting there from this one may take several hops, which weren't calculated.", "energy_eV": {"r²SCAN+rVV10": 1.72, "RPBE": 0.81, "rev-vdW-DF2": 1.49, "HSE06": 1.29}}}]}, "the_modified_layer": {"about": "All in r²SCAN+rVV10, as means over each group. For the surface's own atoms, two numbers are the values before and after the modification. Bonds are judged by distance. A back bond joins two of the starting surface's atoms, other than H and terminal groups, and counts as broken once it's 25% longer or another atom has gone into it. ICOHP (more negative for a stronger covalent bond, and not a bond energy) and the bond order ICOBI come from our DFT code's own, still provisional projection, and compare only between bonds of the same elements. Bader's charges are left out where their basins are in doubt. Löwdin's depend on the projection, and show only trends. An H on an anion can lie near enough to La to count as bonded to it, here and in the removals, which is only a contact.", "added_atoms": [{"atoms": "4 Cl, bonded to 3 La", "height_over_those_Å": 1.75, "Bader_charge_e": -0.78, "Löwdin_charge_e": -0.39, "Cl–La": {"length_Å": 3.045, "range_Å": [2.96, 3.13], "ICOHP_eV": -2.06, "ICOBI": 0.32}}, {"atoms": "1 Cl, bonded to 4 La, with at least one of those over 0.6 Å above it", "height_over_those_Å": 0.69, "Bader_charge_e": -0.78, "Löwdin_charge_e": -0.33, "Cl–La": {"length_Å": 3.107, "range_Å": [2.99, 3.23], "ICOHP_eV": -1.66, "ICOBI": 0.23}}, {"atoms": "1 Cl, bonded to 2 La", "height_over_those_Å": 1.55, "Bader_charge_e": -0.78, "Löwdin_charge_e": -0.39, "Cl–La": {"length_Å": 2.891, "ICOHP_eV": -2.92, "ICOBI": 0.45}}, {"atoms": "6 H, bonded to 1 O", "height_over_those_Å": 0.41, "Bader_charge_e": 0.55, "Löwdin_charge_e": 0.36, "H–O": {"length_Å": 0.971, "ICOHP_eV": -9.7, "ICOBI": 0.79}}], "lowest_and_highest_added_atom_over_the_starting_top_Å": [-3.78, 1.61], "mean_distance_to_the_nearest_like_added_atom_Å": {"H": 3.08, "Cl": 3.95}, "the_surface's_atoms": [{"atoms": "6 La, bonded to 1 Cl of the added atoms", "rise_Å": 0.16, "Bader_charge_e": [2.11, 2.13], "change_of_Löwdin_charge_e": 0.0, "back_bonds_an_atom": {"before": 6.5, "kept": 5.0, "broken": 1.5, "new": {"O": 0.8}}, "kept_back_bonds": {"to": "O", "length_Å": [2.508, 2.439], "ICOHP_eV": [-3.18, -3.58], "ICOBI": [0.44, 0.503]}}, {"atoms": "2 lifted La, bonded to 1 Cl of the added atoms", "rise_Å": 1.97, "Bader_charge_e": [2.17, 2.21], "change_of_Löwdin_charge_e": 0.03, "back_bonds_an_atom": {"before": 7.0, "kept": 5.5, "broken": 1.5, "new": {"O": 0.5}}, "kept_back_bonds": {"to": "O", "length_Å": [2.557, 2.481], "ICOHP_eV": [-2.87, -3.2], "ICOBI": [0.396, 0.446]}}, {"atoms": "1 La, bonded to 2 Cl of the added atoms", "rise_Å": 0.82, "Bader_charge_e": [2.1, 2.16], "change_of_Löwdin_charge_e": -0.01, "back_bonds_an_atom": {"before": 6.0, "kept": 5.0, "broken": 1.0, "new": {"O": 1.0}}, "kept_back_bonds": {"to": "O", "length_Å": [2.466, 2.526], "ICOHP_eV": [-3.42, -3.0], "ICOBI": [0.483, 0.412]}}, {"atoms": "1 lifted La, bonded to 2 Cl of the added atoms", "rise_Å": 1.77, "Bader_charge_e": [2.14, 2.2], "change_of_Löwdin_charge_e": 0.02, "back_bonds_an_atom": {"before": 8.0, "kept": 5.0, "broken": 3.0, "new": {"O": 1.0}}, "kept_back_bonds": {"to": "O", "length_Å": [2.491, 2.527], "ICOHP_eV": [-3.14, -2.79], "ICOBI": [0.431, 0.381]}}, {"atoms": "2 lifted La, bonded to 3 Cl of the added atoms", "rise_Å": 1.9, "Bader_charge_e": [2.15, 2.19], "change_of_Löwdin_charge_e": 0.01, "back_bonds_an_atom": {"before": 6.0, "kept": 4.5, "broken": 1.5}, "kept_back_bonds": {"to": "O", "length_Å": [2.457, 2.459], "ICOHP_eV": [-3.46, -3.36], "ICOBI": [0.475, 0.469]}}, {"atoms": "5 O, bonded to 1 H of the added atoms", "rise_Å": -0.15, "Bader_charge_e": [-1.39, -1.33], "change_of_Löwdin_charge_e": -0.04, "back_bonds_an_atom": {"before": 4.0, "kept": 2.6, "broken": 1.4, "new": {"La": 0.6}}, "kept_back_bonds": {"to": "La", "length_Å": [2.573, 2.684], "ICOHP_eV": [-2.96, -2.11], "ICOBI": [0.434, 0.283]}}, {"atoms": "1 lifted O, bonded to 1 H of the added atoms", "rise_Å": 3.82, "Bader_charge_e": [-1.36, -1.31], "change_of_Löwdin_charge_e": -0.14, "back_bonds_an_atom": {"before": 4.0, "kept": 3.0, "broken": 1.0}, "kept_back_bonds": {"to": "La", "length_Å": [2.378, 2.608], "ICOHP_eV": [-3.88, -2.44], "ICOBI": [0.536, 0.336]}}], "broken_back_bonds_in_the_cell": 20}, "levels_eV": {"about": "The edges are the highest filled and lowest empty levels on the mesh, from the vacuum over the top face. The whole slab's are often states of its untreated back, so the upper half's take only levels with a third or more of their weight above about the starting slab's middle, and can jump by 1 eV or more as a level crosses that share. They are a thin slab's, which may be surface states, and aren't the bulk's ionisation energy or electron affinity.", "edges": {"r²SCAN+rVV10": {"before": {"whole_slab": [-4.64, -0.8], "upper_half": [-4.64, -0.8]}, "after": {"whole_slab": [-5.66, -1.5], "upper_half": [-6.13, -1.5]}}, "HSE06": {"before": {"whole_slab": [-5.26, -0.8], "upper_half": [-5.26, -0.8]}, "after": {"whole_slab": [-6.23, -1.31], "upper_half": [-6.73, -1.31]}}}, "rise_of_the_vacuum_level_over_the_held_atoms'_potential": {"r²SCAN+rVV10": 0.92, "RPBE": 0.95, "rev-vdW-DF2": 0.93, "HSE06": 0.87}}, "other_structures": {"others_that_r²SCAN+rVV10_relaxed_to_within_0.01_to_0.2_eV_a_cell": 5, "some_with_other_sites_or_bonds (which needn't be the next lowest)": [{"r²SCAN+rVV10_energy_above_this_one_eV_a_cell": 0.06, "added_atoms": "6 H bonded to 1 O; 4 Cl bonded to 3 La; 1 Cl bonded to 2 La; 1 Cl bonded to 4 La, with at least one of those over 0.6 Å above it. Broken bonds of the surface's own: 28. New ones: 17."}, {"r²SCAN+rVV10_energy_above_this_one_eV_a_cell": 1.44, "added_atoms": "4 Cl bonded to 2 La; 4 H bonded to 1 O; 2 H bonded to 1 La and 1 O; 1 Cl bonded to 1 La; 1 Cl bonded to 3 La. Broken bonds of the surface's own: 12. New ones: 7."}, {"r²SCAN+rVV10_energy_above_this_one_eV_a_cell": 1.53, "added_atoms": "6 H bonded to 1 O; 3 Cl bonded to 3 La; 2 Cl bonded to 2 La; 1 Cl held by hydrogen bonds alone. Broken bonds of the surface's own: 15. New ones: 7."}]}, "structure": {"about": "Relaxed in r²SCAN+rVV10, in Cartesian Å, and without its 45 deepest atoms.", "cell": [[11.786, 0.0, 0.0], [-5.893, 10.207, 0.0], [0.0, 0.0, 32.0]], "added": ["H 1.83 7.92 15.89", "Cl -2.32 7.77 15.54", "Cl 3.47 4.07 15.25", "Cl 4.51 9.51 14.89", "Cl 6.44 5.86 14.82", "Cl -0.26 3.79 14.72", "H 4.66 5.11 11.55", "H 4.00 0.62 10.93", "H 3.41 7.05 10.80", "H 7.33 0.38 10.72", "Cl 0.06 6.89 10.65", "H 3.31 4.13 10.50"], "others": ["H 5.91 1.20 15.94", "O 5.75 1.01 15.01", "H 8.62 2.73 14.98", "O 1.74 7.85 14.94", "H 0.87 1.42 14.77", "O 8.20 2.43 14.16", "La 3.62 0.10 14.13", "O 1.46 1.11 14.07", "La -0.29 6.62 13.85", "La 3.79 6.78 13.77", "La 1.86 10.16 13.70", "La 5.84 3.21 13.56", "O -0.41 9.00 13.09", "O 1.71 5.64 12.93", "O 3.99 1.83 12.76", "O -1.91 5.70 12.70", "La 2.05 3.22 12.68", "O 4.34 4.81 12.42", "O 2.58 8.26 12.31", "O 5.51 7.69 12.26", "O -3.49 9.20 12.26", "La 7.85 6.71 12.25", "La 9.77 3.34 12.23", "La -0.01 0.05 12.20", "O 9.44 0.82 12.13", "H -0.49 8.93 12.12", "H 1.66 6.07 12.05", "O 6.58 1.35 12.02", "O 7.39 4.31 12.02", "H 5.65 1.07 11.98", "O 0.16 2.35 11.65", "H -2.93 9.42 11.48", "H 2.39 8.66 11.44", "H 5.17 7.50 11.37", "H 9.07 0.55 11.26", "H 6.98 4.11 11.15", "H 5.92 2.70 10.66", "O 2.47 3.68 10.31", "O 3.98 0.00 10.17", "O 3.97 6.76 10.06", "O 1.98 10.13 10.04", "O 7.81 6.76 10.01", "O 5.85 3.40 9.99", "O 5.86 10.06 9.98", "O 9.67 3.41 9.96", "La -0.08 2.23 8.93", "La -3.98 9.04 8.74", "La -2.05 5.62 8.73", "La 5.92 5.69 8.68", "La 3.96 9.08 8.67", "La 7.90 2.29 8.67", "La -0.01 9.12 8.65", "La 3.92 2.25 8.63", "La 2.00 5.66 8.61", "O 0.03 4.54 8.13", "O 1.94 1.17 8.10", "O -1.94 7.94 8.06", "O 9.84 1.13 8.03", "O 1.93 7.92 8.02", "O 5.89 1.13 8.00", "O 3.94 4.54 7.98", "O 5.88 7.91 7.98", "O 7.82 4.53 7.97"]}, "run_times": ["r²SCAN+rVV10 relaxation of the starting surface in our DFT code, with other functionals' single points, 2 runs (108 atoms): 783 to 1,994 s each on 16 vCPUs (AMD EPYC, Intel Xeon).", "r²SCAN+rVV10 relaxations of a gas in our DFT code, with other functionals' single points, 3 runs (2 to 4 atoms): 187 to 800 s each on 8 vCPUs (AMD EPYC, Intel Xeon).", "relaxations with the treatment undone, on the learned potential PET-MAD-S (1.6): 30 s on 16 vCPUs (Intel Xeon 6975P-C).", "HSE06 single points in our DFT code, from r²SCAN+rVV10's states (108 atoms): 1,208 s on 32 vCPUs (Intel Xeon).", "basin hopping on the learned potentials PET-MAD-XS and PET-MAD-S (1.6), 7 runs (120 atoms): 2,070 to 4,501 s each on 16 vCPUs (AMD EPYC, Intel Xeon).", "random changes to structures, with no calculation, 2 runs: 9 to 10 s each on 4 vCPUs (Intel Xeon).", "relaxations with a learned potential, and not DFT, 6 runs (120 atoms): 2 to 30 s each on one shared H100.", "r²SCAN+rVV10 relaxations of a coverage's candidates in our DFT code, with other functionals' single points, 3 runs (120 atoms): 1,113 to 7,443 s each on 16 vCPUs (AMD EPYC, Intel Xeon 6975P-C).", "r²SCAN+rVV10 relaxations of the surfaces that products leave behind, in our DFT code, with other functionals' single points (117 atoms): 3,152 s on 16 vCPUs (Intel Xeon 6975P-C).", "HSE06 single points in our DFT code, from r²SCAN+rVV10's states (120 atoms): 109 s on one H100."]}